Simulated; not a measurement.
{"title": "On bare monoclinic HfO₂(-111), TiF₄ hands one F to one Hf atom, while the rest of it bonds to an O atom", "sort": "barrier of a ligand's transfer to an oxide", "process": "A model of a step in thermal atomic layer etching. Materials and reagents are varied systematically, so this pair needn't be a known or workable etch.", "equation": "O* + TiF₄ → O–TiF₃* + F*", "notation": "A star marks what is bound to the surface. Each gas is the one written molecule, though some would condense or form dimers, as those of Al and Ga do strongly.", "surface": "bare monoclinic HfO₂(-111). The reacting atom is one of the top Hf atoms, chosen for its low coordination. It starts with 6 O as neighbours. Only paths that hand the ligand to that atom were searched.", "series": [{"series": "On oxides, TiF₄ hands one F to a metal atom, while the rest of it bonds to an O atom", "what_changes": "the surface", "here": "bare monoclinic HfO₂(-111)"}, {"series": "On bare monoclinic HfO₂(-111), a reagent hands one F to one Hf atom, while the rest of it bonds to an O atom", "what_changes": "the reagent", "here": "TiF₄"}, {"series": "On bare monoclinic HfO₂(-111), MF₄ hands one F to one Hf atom, while the rest of it bonds to an O atom", "what_changes": "the central atom M", "here": "Ti"}], "method": {"slab": "The slab was cut from the bulk crystal, with 3 trilayers, of which the lowest is held. Its back is bare and relaxed. For this record DFT relaxed all but the 36 held atoms of the slab's 108 (Hf₃₆O₇₂), in a periodic cell of 11.87 by 12.09 Å at 114° (1.31 nm²) that is 25 Å high.", "dft": "Plane-wave PAW DFT, with a cutoff of 570 eV (around which the plane waves fade out), the Γ point alone, Gaussian smearing of 0.02 eV and a dipole correction. Each gas is one molecule in a box, at the same cutoff. Structures were converged on r²SCAN+rVV10's own forces, to 0.03 eV/Å unless a doubt says otherwise, by our optimiser, in which a learned potential only chooses the next point. Each energy is then a single point with a search for lower electronic states, magnetic ones included. The values in HSE06-D3(BJ), rev-vdW-DF2, RPBE and ωB97M-V are such single points on r²SCAN+rVV10's structures, and not those methods' own minima or saddles. RPBE has no dispersion term, so can put a state that dispersion binds, as it does a large adsorbed molecule, far too high.", "search": "Paths were searched with the potential PET-MAD (PET-MAD-S 1.6, learned from r²SCAN without spin), with D3(BJ) added. From 32 choices of reacting atoms it relaxed 224 poses with the bonds half made, tried to climb from 32 of them to saddles, and drove the bonds from 20 other starts, and found 35 paths, repeats included. The choices were of these sorts: Ti goes to a bridging O of the same Hf atom; Ti goes to a bridging O that isn't bonded to that Hf atom. 3 of the lowest paths were then tried in DFT. The record gives one that runs downhill from the gas if there is one, and otherwise the lowest, preferring those without side reactions. Each saddle has a negative curvature in DFT, and was followed down on both sides. A lower path, or another reaction altogether, may exist. Any barrier between the gas and the path's start wasn't searched for in DFT.", "zero_point_terms": "They are harmonic, from the vibrations of 13 atoms at and around the reacting bonds, with all the others held.", "warnings": "The optimiser's points go through the program's interface for dynamics, which can warn of a trajectory's energy whenever the search jumps to an unrelated structure. A real change of electronic state at a given structure shows against its single point, and is then listed as a doubt."}, "known_errors": ["This sort of step hasn't been checked against measurements on surfaces.", "A search with twice the effort and another seed led DFT to a highest saddle or a product over 0.1 eV lower in 8 of 28 repeated cases (by up to 1.19 eV), and to another sort of outcome in 3. On bare oxides alone, it found a lower one in 4 of 7. A finer k-mesh changed 14 cases' energies by 0.003 eV on average (0.4% of their mean size), and by at most 0.01.", "Molecules and crystals passed our check of the changes between like cases, against measured or tabulated enthalpies, which include the vibrations that these energies lack. r²SCAN+rVV10's mean errors, with their shares of the enthalpies' mean size, were 0.17 eV (5%) for 19 sublimations of halides, 0.10 eV (9%) for 13 gaseous dimers and adducts, 0.31 eV (33%) for 9 gas reactions that each exchange two to four F for Cl (half of it from InF₃ alone) and 0.33 eV (35%) for 4 reactions that form gaseous acetylacetonates. In the first two groups its values mostly lie above the enthalpies. On r²SCAN+rVV10's structures the four shares were 4, 8, 50 and 52% in HSE06-D3(BJ); 11, 10, 39 and 46% in rev-vdW-DF2; 43, 42, 41 and 53% in RPBE; 4, 5, 35 and 24% in ωB97M-V.", "Energies are electronic ones, extrapolated to no smearing, with no zero-point, thermal or entropy terms and no spin–orbit coupling. They hold for this slab and coverage, and the slab's size wasn't varied for this case.", "Products in which the halogen has also taken the site of one of the surface's O weren't sought, so the series leave out the few that turned up. "], "doubts": ["Some of these results are doubtful; see the notes after them."], "reacting_bonds": {"site_and_mechanism": "Ti goes to a bridging O of the same Hf atom", "bonds_to_form": ["F111–Hf99", "Ti109–O106"], "bonds_to_break": ["Ti109–F111"], "bonds_free_to_break_or_stay": ["O106–Hf99"]}, "outcome": "One saddle was found on the path.", "values": [{"quantity": "barrier", "definition": "The energy of the saddle less that of the adsorbed complex. The path itself starts 0.25 eV above the latter, and no barrier between those two was calculated.", "eV": {"r²SCAN+rVV10": 0.35, "HSE06-D3(BJ)": 0.27, "rev-vdW-DF2": 0.24, "RPBE": -0.06, "ωB97M-V": 0.33}, "agreement": "The slab's 4 methods with dispersion span 0.11 eV, or 31% of r²SCAN+rVV10's value. RPBE, without dispersion, has the opposite sign to r²SCAN+rVV10.", "zero_point_term_to_add_eV": {"r²SCAN+rVV10": -0.03}}, {"quantity": "saddle's energy from the gas", "definition": "The energy of the saddle less that of the reactants apart. It's negative where the saddle lies below the gas's level.", "eV": {"r²SCAN+rVV10": -2.76, "HSE06-D3(BJ)": -2.7, "rev-vdW-DF2": -2.16, "RPBE": -0.96, "ωB97M-V": -2.74}, "agreement": "The slab's 4 methods with dispersion agree on the sign, and span 0.60 eV, or 22% of r²SCAN+rVV10's value. RPBE, without dispersion, has the same sign as r²SCAN+rVV10.", "zero_point_term_to_add_eV": {"r²SCAN+rVV10": 0.04}}, {"quantity": "reverse barrier", "definition": "The energy of the saddle less that of the path's end.", "eV": {"r²SCAN+rVV10": 0.12, "HSE06-D3(BJ)": 0.1, "rev-vdW-DF2": 0.08, "RPBE": -0.07, "ωB97M-V": 0.1}, "agreement": "The slab's 4 methods with dispersion span 0.04 eV, or 33% of r²SCAN+rVV10's value. RPBE, without dispersion, has the opposite sign to r²SCAN+rVV10.", "zero_point_term_to_add_eV": {"r²SCAN+rVV10": 0.0}}, {"quantity": "largest rise", "definition": "Each method's own largest rise from one state to a later one, between the reactants and the products, among the states that it calculated. In r²SCAN+rVV10 it's from the adsorbed complex to the saddle.", "eV": {"r²SCAN+rVV10": 0.35, "HSE06-D3(BJ)": 0.27, "rev-vdW-DF2": 0.24, "RPBE": 0.07, "ωB97M-V": 0.33}, "agreement": "The slab's 4 methods with dispersion span 0.11 eV, or 31% of r²SCAN+rVV10's value.", "zero_point_term_to_add_eV": {"r²SCAN+rVV10": -0.03}}, {"quantity": "adsorption energy", "definition": "The energy of the adsorbed complex less that of the reactants apart. It's negative where the gas binds. That state is a chemically bound adduct, with Ti109–O107 formed. Only places near the reacting sites were searched.", "eV": {"r²SCAN+rVV10": -3.11, "HSE06-D3(BJ)": -2.98, "rev-vdW-DF2": -2.4, "RPBE": -0.9, "ωB97M-V": -3.08}, "agreement": "The slab's 4 methods with dispersion agree on the sign, and span 0.71 eV, or 23% of r²SCAN+rVV10's value. RPBE, without dispersion, has the same sign as r²SCAN+rVV10.", "zero_point_term_to_add_eV": {"r²SCAN+rVV10": 0.07}}, {"quantity": "reaction energy", "definition": "The energy of the path's end less that of the reactants apart. It's negative where the step releases energy. The product is the minimum in which this path ends, and may not be the lowest.", "eV": {"r²SCAN+rVV10": -2.88, "HSE06-D3(BJ)": -2.81, "rev-vdW-DF2": -2.24, "RPBE": -0.89, "ωB97M-V": -2.84}, "agreement": "The slab's 4 methods with dispersion agree on the sign, and span 0.64 eV, or 22% of r²SCAN+rVV10's value. RPBE, without dispersion, has the same sign as r²SCAN+rVV10.", "zero_point_term_to_add_eV": {"r²SCAN+rVV10": 0.04}}, {"quantity": "reaction energy to the lowest product found", "definition": "The same equation's energy, to the lowest product of a separate search over sites and conformers, which a learned potential proposed and DFT relaxed. No path to that product was calculated. This case's series take this value. Its route or site: Ti goes to a bridging O of the same Hf atom. In it O96 is bonded to Ti109, Hf88, Hf99 and Hf93; Hf99 is bonded to O78, O75, O102, O105, F112, O96, F113 and O106; Ti109 is bonded to O106, F110, F112, F111 and O96; F113 is bonded to Hf89, Hf99 and Hf84. r²SCAN+rVV10 chose that product, and in RPBE the path's own is lower.", "eV": {"r²SCAN+rVV10": -3.01, "HSE06-D3(BJ)": -2.86, "rev-vdW-DF2": -2.32, "RPBE": -0.8, "ωB97M-V": -2.98}, "agreement": "The slab's 4 methods with dispersion agree on the sign, and span 0.69 eV, or 23% of r²SCAN+rVV10's value. RPBE, without dispersion, has the same sign as r²SCAN+rVV10."}], "rate_constants": {"about": "log₁₀ of rates in s⁻¹ over one saddle at one site, by harmonic transition-state theory. Each takes its method's energies, and r²SCAN+rVV10's quantum vibrations of the atoms that the zero-point terms cover, with those under 50 cm⁻¹ raised to that. The spread is that of the methods with dispersion. It isn't the whole error, since tunnelling, other paths, anharmonic motion and the other atoms' entropy are left out. None is given where a barrier is too low for the theory, or from a molecule that the method binds by under 3kT. They haven't been checked against measurements, and aren't rates of growth or etching.", "tables": [{"of": "From the adsorbed complex over the saddle. The molecule can desorb instead, so this doesn't rank gases by how readily they react.", "rates": [{"celsius": 150, "log10_per_second": {"r²SCAN+rVV10": 9.6, "HSE06-D3(BJ)": 10.5, "rev-vdW-DF2": 11.0, "RPBE": null, "ωB97M-V": 9.8}, "spread_in_decades": 1.4}, {"celsius": 250, "log10_per_second": {"r²SCAN+rVV10": 10.4, "HSE06-D3(BJ)": 11.2, "rev-vdW-DF2": 11.5, "RPBE": null, "ωB97M-V": 10.6}, "spread_in_decades": 1.1}, {"celsius": 350, "log10_per_second": {"r²SCAN+rVV10": 11.0, "HSE06-D3(BJ)": 11.6, "rev-vdW-DF2": 11.9, "RPBE": null, "ωB97M-V": 11.1}, "spread_in_decades": 0.9}]}, {"of": "Backwards from the path's end over the saddle.", "rates": [{"celsius": 150, "log10_per_second": {"r²SCAN+rVV10": 11.2, "HSE06-D3(BJ)": 11.4, "rev-vdW-DF2": 11.7, "RPBE": null, "ωB97M-V": 11.5}, "spread_in_decades": 0.5}, {"celsius": 250, "log10_per_second": {"r²SCAN+rVV10": 11.5, "HSE06-D3(BJ)": 11.6, "rev-vdW-DF2": 11.9, "RPBE": null, "ωB97M-V": 11.7}, "spread_in_decades": 0.4}, {"celsius": 350, "log10_per_second": {"r²SCAN+rVV10": 11.6, "HSE06-D3(BJ)": 11.8, "rev-vdW-DF2": 12.0, "RPBE": null, "ωB97M-V": 11.9}, "spread_in_decades": 0.4}]}]}, "notes": ["The bond Ti109–O106 is already made at the path's start, so the reagent is chemically bound there, and any barrier to that bond's forming is unknown."], "states": {"about": "All of these are r²SCAN+rVV10's, unless a key names another method. An atom's number is its place in the cell, and a bonded neighbour is any atom within about 1.3 times the sum of the covalent radii, which at a saddle can be a mere contact. Energies count from the surface before the step, with any arriving gas far away. An imaginary wavenumber is from DFT's curvature along a direction that the optimiser's model gave, so its size is a lower limit. A slab's gap and edges are those of the whole thin slab at its k-points, surface states and underside included, so they aren't the material's own. Where a molecule has no bound empty level, its LUMO is a state of its box. The dipole is the whole cell's, and is positive where its positive end is on top. A bond is called parted once it's over a fifth longer than at first, so its atoms can still be bonded neighbours.", "in_order": [{"state": "the surface before the step", "is": "a minimum", "lengths_Å": {"O106–Hf99": 1.97}, "bonded_neighbours_Å": {"Hf99": "O106 1.97, O75 1.99, O96 2.11, O78 2.24, O102 2.25, O105 2.26", "O106": "Hf82 1.97, Hf99 1.97"}, "bader_charges_e": {"Hf99": 2.69, "O106": -1.25}, "gap_eV": {"r²SCAN+rVV10": 4.56, "HSE06-D3(BJ)": 5.67}, "band_edges_from_the_vacuum_eV": {"r²SCAN+rVV10": {"highest_filled": -6.86, "lowest_empty": -2.3}, "HSE06-D3(BJ)": {"highest_filled": -7.54, "lowest_empty": -1.87}}, "dipole_e_Å": 0.0}, {"state": "the arriving gas", "is": "a molecule of TiF₄", "lengths_Å": {"Ti109–F111": 1.75}, "bonded_neighbours_Å": {"Ti109": "F111 1.75, F113 1.75, F110 1.75, F112 1.75", "F111": "Ti109 1.75"}, "bader_charges_e": {"Ti109": 2.42, "F111": -0.61}, "homo_lumo_gap_eV": {"r²SCAN+rVV10": 6.94, "HSE06-D3(BJ)": 8.61}}, {"state": "the adsorbed complex", "is": "a minimum off the path, the lowest that was found with the gas whole, which may lie at another site", "energy_eV": -3.11, "lengths_Å": {"Ti109–F111": 1.91, "Ti109–O107": 1.82, "F111–Hf89": 2.12}, "bonded_neighbours_Å": {"Hf89": "O78 2.10, O80 2.11, O87 2.12, O102 2.14, O68 2.15, O94 2.16, F111 2.12", "O107": "Ti109 1.82, Hf83 2.16, Hf97 2.41", "Ti109": "F110 1.76, F111 1.91, F113 1.92, F112 2.06, O107 1.82, O94 2.14", "F111": "Ti109 1.91, Hf89 2.12"}, "bader_charges_e": {"Hf89": 2.73, "O107": -1.19, "Ti109": 2.41, "F111": -0.73, "sum over the atoms from the gas": -0.38}, "gap_eV": {"r²SCAN+rVV10": 3.26, "HSE06-D3(BJ)": 4.53}, "dipole_e_Å": -0.48, "other_bonds_since_the_reactants": "Hf89–F111, Hf91–F112, O94–Ti109, Hf97–F113 and O107–Ti109 formed, and Hf97–O107 parted"}, {"state": "the path's start", "is": "a minimum", "energy_eV": -2.86, "lengths_Å": {"F111–Hf99": 2.1, "Ti109–O106": 1.8, "Ti109–F111": 2.1, "O106–Hf99": 2.25}, "other_bonds_since_the_reactants": "Hf92–F113 formed"}, {"state": "the saddle", "is": "a saddle", "energy_eV": -2.76, "lengths_Å": {"F111–Hf99": 1.97, "Ti109–O106": 1.79, "Ti109–F111": 2.61, "O106–Hf99": 2.29}, "angles_deg": {"Ti109–F111–Hf99": 93, "O106–Hf99–F111": 71, "F111–Ti109–O106": 66, "Hf99–O106–Ti109": 110}, "imaginary_wavenumber_per_cm": 77, "bonded_neighbours_Å": {"Hf99": "F111 1.97, O96 2.09, O75 2.13, O78 2.17, O105 2.17, O102 2.25, O106 2.29", "O106": "Ti109 1.79, Hf82 2.11, Hf99 2.29", "Ti109": "F112 1.75, F110 1.79, F113 1.89, O106 1.79, O85 2.44", "F111": "Hf99 1.97"}, "bader_charges_e": {"Hf99": 2.77, "O106": -1.19, "Ti109": 2.4, "F111": -0.74, "sum over the atoms from the gas": -0.31}, "gap_eV": {"r²SCAN+rVV10": 3.32, "HSE06-D3(BJ)": 4.62}, "dipole_e_Å": -0.53, "other_bonds_since_the_reactants": "O85–Ti109 and Hf92–F113 formed"}, {"state": "the path's end", "is": "a minimum", "energy_eV": -2.88, "lengths_Å": {"F111–Hf99": 1.93, "Ti109–O106": 1.76, "Ti109–F111": 3.25, "O106–Hf99": 2.41}, "bonded_neighbours_Å": {"Hf99": "F111 1.93, O96 2.10, O75 2.16, O105 2.17, O78 2.17, O102 2.25, O106 2.41", "O106": "Ti109 1.76, Hf82 2.14, Hf99 2.41", "Ti109": "F112 1.76, F113 1.86, F110 1.92, O106 1.76, O85 2.12", "F111": "Hf99 1.93"}, "bader_charges_e": {"Hf99": 2.77, "O106": -1.15, "Ti109": 2.38, "F111": -0.72, "sum over the atoms from the gas": -0.39}, "gap_eV": {"r²SCAN+rVV10": 3.02, "HSE06-D3(BJ)": 4.27}, "dipole_e_Å": -0.52, "other_bonds_since_the_reactants": "O85–Ti109, Hf90–F110 and Hf92–F113 formed"}]}, "structures": {"about": "Positions in Å of the reacting groups and the atoms that hold them, with the vacuum along +z. The minima and saddles are r²SCAN+rVV10's. The slab is periodic in its plane, so two bonded atoms may be printed a cell apart.", "the path's start": "O75 -0.23 2.72 12.33; O78 -3.03 3.62 12.63; Hf82 1.51 1.71 13.17; O85 0.22 0.14 13.52; Hf90 1.33 -1.67 13.34; Hf92 -1.82 -0.46 13.69; O96 0.09 5.11 13.88; Hf99 -1.30 3.54 13.92; O102 -2.36 1.59 14.00; O105 -2.35 5.40 14.30; O106 0.50 2.52 14.82; Ti109 -0.15 1.51 16.16; F110 1.23 0.36 16.17; F111 -1.58 3.04 15.94; F112 0.05 2.12 17.79; F113 -1.35 0.08 15.83", "the saddle": "O75 -0.23 2.66 12.35; O78 -3.03 3.60 12.65; Hf82 1.52 1.72 13.16; O85 0.22 0.16 13.72; Hf90 1.32 -1.67 13.36; Hf92 -1.86 -0.49 13.69; O96 0.09 5.09 13.86; Hf99 -1.30 3.54 13.96; O102 -2.35 1.55 14.03; O105 -2.35 5.42 14.28; O106 0.52 2.48 14.85; Ti109 0.00 1.16 15.93; F110 1.45 0.11 16.07; F111 -1.64 3.18 15.87; F112 -0.05 1.71 17.59; F113 -1.38 -0.13 15.81", "the path's end": "O75 -0.22 2.65 12.36; O78 -3.03 3.59 12.65; Hf82 1.53 1.74 13.11; O85 0.18 0.18 13.65; Hf90 1.36 -1.68 13.44; Hf92 -1.89 -0.49 13.66; O96 0.12 5.05 13.88; Hf99 -1.32 3.53 13.99; O102 -2.39 1.55 14.06; O105 -2.35 5.42 14.26; O106 0.54 2.31 14.92; Ti109 0.28 0.75 15.70; F110 1.60 -0.62 15.47; F111 -1.66 3.35 15.88; F112 0.67 0.98 17.40; F113 -1.33 -0.16 15.79"}, "notes_on_the_results": {"doubts": ["In the adsorbed complex, from which the barrier counts, the gas is bonded to Hf89, Hf91, O94, Hf97 and O107 and not to the reacting site. In r²SCAN+rVV10 0.25 eV of that value is its move from there to the path's start."]}, "run_times": ["search for a molecule's low forms with the learned potential OrbMol-v2 (5 atoms): 13 s on 8 vCPUs (Intel Xeon).", "search for the step's paths with the learned potential PET-MAD and D3(BJ) (113 atoms): 5,950 s on 16 vCPUs (AMD EPYC).", "r²SCAN+rVV10 relaxation, with the learned potential PET-MAD choosing the steps, 9 runs (108 to 113 atoms): 38 to 119 s each on 16 vCPUs (AMD EPYC, Intel Xeon).", "r²SCAN+rVV10 single point, with a search for lower electronic states, 12 runs (108 to 113 atoms): 108 to 254 s each on 16 vCPUs (AMD EPYC, AMD EPYC 9755, Intel Xeon, Intel Xeon 6975P-C, Intel Xeon Platinum 8488C).", "r²SCAN+rVV10 relaxation of a molecule in the DFT code, with the learned potential PET-MAD choosing the steps (5 atoms): 21 s on 8 vCPUs (AMD EPYC).", "r²SCAN+rVV10 single point of a molecule in the DFT code, with a search for lower electronic states (5 atoms): 24 s on 8 vCPUs (AMD EPYC).", "r²SCAN+rVV10 search for saddles and their ends in the DFT code, with the learned potential PET-MAD choosing the steps (113 atoms): 796 s on 16 vCPUs (Intel Xeon).", "search for the lowest product with the learned potential PET-MAD and D3(BJ) (113 atoms): 598 s on 16 vCPUs (AMD EPYC).", "rev-vdW-DF2 single point, with a search for lower electronic states, 2 runs (108 to 113 atoms): 56 to 106 s each on 16 vCPUs (AMD EPYC, AMD EPYC 9755).", "RPBE single point, with a search for lower electronic states, 2 runs (108 to 113 atoms): 41 to 76 s each on 16 vCPUs (AMD EPYC).", "HSE06-D3(BJ) single point, with a search for lower electronic states, 2 runs (108 to 113 atoms): 21 to 24 s each on one H100.", "ωB97M-V single point, with a search for lower electronic states (113 atoms): 44 s on one H100.", "rev-vdW-DF2 single point of a molecule in the DFT code, with a search for lower electronic states (5 atoms): 14 s on 8 vCPUs (AMD EPYC).", "RPBE single point of a molecule in the DFT code, with a search for lower electronic states (5 atoms): 9 s on 8 vCPUs (AMD EPYC).", "HSE06-D3(BJ) single point of a molecule in the DFT code, with a search for lower electronic states (5 atoms): 20 s on 8 vCPUs (AMD EPYC).", "ωB97M-V single point of a molecule in the DFT code, with a search for lower electronic states (5 atoms): 39 s on 8 vCPUs (AMD EPYC).", "ωB97M-V single point, with a search for lower electronic states (108 atoms): 42 s on one H200.", "rev-vdW-DF2 single points on 3 structures in the DFT code, with a search for lower electronic states (113 atoms): 194 s on 16 vCPUs (AMD EPYC).", "RPBE single points on 3 structures in the DFT code, with a search for lower electronic states (113 atoms): 225 s on 16 vCPUs (AMD EPYC 9755).", "HSE06-D3(BJ) single points on 3 structures in the DFT code, with a search for lower electronic states (113 atoms): 59 s on one H100.", "ωB97M-V single points on 3 structures in the DFT code, with a search for lower electronic states (113 atoms): 132 s on one H100.", "r²SCAN+rVV10 force constants by finite differences in the DFT code, 4 runs (108 to 113 atoms): 394 to 2,039 s each on 16 vCPUs (AMD EPYC, Intel Xeon).", "r²SCAN+rVV10 force constants by finite differences in the DFT code (5 atoms): 76 s on 8 vCPUs (AMD EPYC)."]}